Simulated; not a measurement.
{"material": "In₀.₅₆₂₅Ga₀.₄₃₇₅P₀.₉₃₇₅Sb₀.₀₆₂₅/ZnS₀.₃₇₅Se₀.₆₂₅ on GaAs(110)", "family": "junctions between semiconductors of different families", "design": {"substrate": "GaAs", "face": "110", "first": "In0.5625Ga0.4375P0.9375Sb0.0625", "second": "ZnS0.375Se0.625"}, "junction": "In₀.₅₆₂₅Ga₀.₄₃₇₅P₀.₉₃₇₅Sb₀.₀₆₂₅/ZnS₀.₃₇₅Se₀.₆₂₅ on GaAs(110)", "substrate": "GaAs", "face": "110", "method": "VASP. Each layer is strained to the substrate's lattice and relaxed in r²SCAN+rVV10. Its band edges are HSE06's, plus the shift that spin–orbit coupling gives the valence edge in r²SCAN. A superlattice of the two, relaxed in r²SCAN, lines them up. An alloy's conduction edge is the centre of its lowest unfolded valley. Its valence edge comes from the centre of its cell's three top levels, split again by the standard three-band formula, with its parents' calculated splitting under this strain and the cell's own strength of spin–orbit coupling.", "check_against_measurements": {"summary": "Against 14 measured junctions between families, the barrier for holes missed by 0.38 eV on average and by up to 0.75. Ten have germanium or its tin alloy as one side, six of them from one laboratory, and all ten steps came out too large in size. Only two join a III–V to a II–VI, and both came out about 0.2 eV too small. The other two, with silicon and copper chloride, came out 0.6 eV too small, and silicon-rich layers were left out of these rules after that was seen. Ten were measured on (001), where the offset depends on the interface's make-up, and all were calculated on (110). Barriers for electrons missed by 0.34 on average, their changes were no better than predicting none, and the gaps weren't scored.", "properties": {"barrier for holes": {"bar": "missed, with values 0.38 eV off on average against a bar of 0.34, though its error in a change is 0.17 where predicting no change has 0.49", "least_change_taken_as_resolved": "0.65 eV"}}, "failed": {"barrier for electrons": "an error in a change of 0.34 eV, against a bar of 0.17 and 0.33 for predicting no change"}}, "limits": "The atoms are at rest and the interfaces abrupt. Each layer is taken as coherent and uniform, whether or not it could be grown so. This method's gaps are mostly too small, by up to about 0.3 eV in cubic III–V compounds, 0.5 in cubic II–VI ones and 0.9 in ZnO, so it can close a narrow gap that is really open. Real interfaces between families mix and dope each other, which is left out. Against the centre of the top levels in cells of 256 atoms, in r²SCAN without spin–orbit coupling, an alloy's valence edge was mostly within 0.04 eV, but up to 0.12 too low in alloys of very unlike anions, whose highest, partly localised level lay up to 0.18 above it. The small cell also mixes the valleys, so the conduction edge can lie 0.3 eV above the cell's lowest level, and is then uncertain by about 0.1.", "definition": "A barrier is the step in energy that a carrier meets in passing from the first layer into the second, as the mean of the superlattice's two interfaces. For electrons it is the second layer's conduction edge less the first's, and for holes the first layer's valence edge less the second's.", "barriers_eV": {"HSE06": {"electrons": -0.054, "holes": 0.864}, "HSE06 with spin–orbit coupling": {"electrons": -0.054, "holes": 0.858}}, "alignment_as_calculated": "of type II, with electrons in the second layer and holes in the first, whose edges lie 1.55 eV apart, though its smaller barrier is near enough to zero for the method's error to change the type", "first_layer": {"material": "In0.5625Ga0.4375P0.9375Sb0.0625", "cell": "one special quasirandom structure of 32 atoms", "unstrained_a_by_Vegards_law_A": 5.729, "mean_strain_in_plane_percent": -1.36, "strain_along_growth_axis_percent": 0.93, "mean_tensile_stress_in_plane_GPa": -2.0, "mean_bond_lengths_A": {"Ga–P": 2.372, "Ga–Sb": 2.554, "In–P": 2.525, "In–Sb": 2.719}, "band_gap_eV": {"HSE06": 1.65, "HSE06 with spin–orbit coupling": 1.603}, "HSE06_valleys_above_conduction_edge_eV": {"Γ": [0.0], "X": [0.47, 0.47, 0.22], "Δ": [0.5, 0.5, 0.24], "L": [0.54, 0.52, 0.28, 0.26]}, "splitting_of_top_two_valence_bands_from_its_parents_under_this_strain_eV": 0.078, "small_cells_own_highest_level_above_the_valence_edge_eV": 0.034, "structure_before_relaxing": {"cell_A": [[7.992, 0.0, 0.0], [0.0, 11.302, 0.0], [0.0, 0.0, 8.169]], "symbols": ["In", "P", "In", "P", "Ga", "P", "In", "P", "In", "P", "Ga", "P", "Ga", "Sb", "In", "P", "In", "P", "Ga", "P", "Ga", "P", "In", "P", "In", "P", "Ga", "P", "In", "P", "Ga", "P"], "positions_A": [[0.0, 0.0, 1.021], [0.0, 1.413, 3.063], [1.998, 2.826, 3.063], [1.998, 4.238, 1.021], [0.0, 0.0, 5.106], [0.0, 1.413, 7.148], [1.998, 2.826, 7.148], [1.998, 4.238, 5.106], [0.0, 5.651, 1.021], [0.0, 7.064, 3.063], [1.998, 8.476, 3.063], [1.998, 9.889, 1.021], [0.0, 5.651, 5.106], [0.0, 7.064, 7.148], [1.998, 8.476, 7.148], [1.998, 9.889, 5.106], [3.996, 0.0, 1.021], [3.996, 1.413, 3.063], [5.994, 2.826, 3.063], [5.994, 4.238, 1.021], [3.996, 0.0, 5.106], [3.996, 1.413, 7.148], [5.994, 2.826, 7.148], [5.994, 4.238, 5.106], [3.996, 5.651, 1.021], [3.996, 7.064, 3.063], [5.994, 8.476, 3.063], [5.994, 9.889, 1.021], [3.996, 5.651, 5.106], [3.996, 7.064, 7.148], [5.994, 8.476, 7.148], [5.994, 9.889, 5.106]]}, "structure_after_relaxing": {"cell_A": [[7.992, 0.0, 0.0], [0.0, 11.302, 0.0], [0.0, 0.0, 8.177]], "symbols": ["In", "P", "In", "P", "Ga", "P", "In", "P", "In", "P", "Ga", "P", "Ga", "Sb", "In", "P", "In", "P", "Ga", "P", "Ga", "P", "In", "P", "In", "P", "Ga", "P", "In", "P", "Ga", "P"], "positions_A": [[-0.044, -0.03, 1.052], [-0.11, 1.373, 3.166], [2.004, 2.766, 3.114], [2.037, 4.175, 1.031], [-0.043, -0.041, 5.069], [-0.002, 1.256, 7.045], [1.976, 2.807, 7.081], [1.924, 4.337, 5.07], [-0.024, 5.589, 1.205], [-0.0, 7.177, 3.174], [1.989, 8.529, 3.12], [2.001, 9.841, 1.162], [-0.031, 5.618, 4.941], [-0.088, 7.033, 7.073], [2.096, 8.641, 7.115], [2.008, 10.018, 4.978], [4.033, 0.008, 1.076], [4.108, 1.396, 3.189], [5.992, 2.773, 3.122], [5.969, 4.066, 1.15], [4.028, -0.016, 5.059], [3.995, 1.29, 7.038], [6.013, 2.81, 7.093], [6.067, 4.228, 4.968], [4.039, 5.712, 1.068], [3.991, 7.252, 3.082], [5.996, 8.512, 3.112], [5.979, 9.725, 1.042], [4.03, 5.727, 5.077], [4.098, 7.145, 7.154], [5.901, 8.608, 7.115], [5.969, 9.904, 5.091]]}}, "second_layer": {"material": "ZnS0.375Se0.625", "cell": "one special quasirandom structure of 32 atoms", "unstrained_a_by_Vegards_law_A": 5.544, "mean_strain_in_plane_percent": 1.93, "strain_along_growth_axis_percent": -1.39, "mean_tensile_stress_in_plane_GPa": 2.6, "mean_bond_lengths_A": {"Zn–S": 2.365, "Zn–Se": 2.456}, "band_gap_eV": {"HSE06": 2.46, "HSE06 with spin–orbit coupling": 2.407}, "HSE06_valleys_above_conduction_edge_eV": {"Γ": [0.0], "L": [1.16, 1.17, 1.4, 1.4], "X": [1.38, 1.38, 1.37], "Δ": [1.5, 1.5, 1.49]}, "splitting_of_top_two_valence_bands_from_its_parents_under_this_strain_eV": 0.149, "small_cells_own_highest_level_above_the_valence_edge_eV": 0.006, "structure_before_relaxing": {"cell_A": [[7.992, 0.0, 0.0], [0.0, 11.302, 0.0], [0.0, 0.0, 7.751]], "symbols": ["Zn", "S", "Zn", "S", "Zn", "Se", "Zn", "S", "Zn", "Se", "Zn", "Se", "Zn", "Se", "Zn", "S", "Zn", "S", "Zn", "Se", "Zn", "Se", "Zn", "S", "Zn", "Se", "Zn", "Se", "Zn", "Se", "Zn", "Se"], "positions_A": [[0.0, 0.0, 0.969], [0.0, 1.413, 2.907], [1.998, 2.826, 2.907], [1.998, 4.238, 0.969], [0.0, 0.0, 4.844], [0.0, 1.413, 6.782], [1.998, 2.826, 6.782], [1.998, 4.238, 4.844], [0.0, 5.651, 0.969], [0.0, 7.064, 2.907], [1.998, 8.476, 2.907], [1.998, 9.889, 0.969], [0.0, 5.651, 4.844], [0.0, 7.064, 6.782], [1.998, 8.476, 6.782], [1.998, 9.889, 4.844], [3.996, 0.0, 0.969], [3.996, 1.413, 2.907], [5.994, 2.826, 2.907], [5.994, 4.238, 0.969], [3.996, 0.0, 4.844], [3.996, 1.413, 6.782], [5.994, 2.826, 6.782], [5.994, 4.238, 4.844], [3.996, 5.651, 0.969], [3.996, 7.064, 2.907], [5.994, 8.476, 2.907], [5.994, 9.889, 0.969], [3.996, 5.651, 4.844], [3.996, 7.064, 6.782], [5.994, 8.476, 6.782], [5.994, 9.889, 4.844]]}, "structure_after_relaxing": {"cell_A": [[7.992, 0.0, 0.0], [0.0, 11.302, 0.0], [0.0, 0.0, 7.731]], "symbols": ["Zn", "S", "Zn", "S", "Zn", "Se", "Zn", "S", "Zn", "Se", "Zn", "Se", "Zn", "Se", "Zn", "S", "Zn", "S", "Zn", "Se", "Zn", "Se", "Zn", "S", "Zn", "Se", "Zn", "Se", "Zn", "Se", "Zn", "Se"], "positions_A": [[0.004, 0.076, 1.035], [0.02, 1.467, 2.923], [1.998, 2.81, 2.907], [1.998, 4.21, 0.992], [0.072, 0.006, 4.768], [0.021, 1.459, 6.745], [1.998, 2.915, 6.762], [1.998, 4.218, 4.809], [0.074, 5.576, 0.975], [0.021, 7.044, 2.92], [1.998, 8.502, 2.965], [1.998, 9.937, 0.98], [0.002, 5.513, 4.824], [0.021, 7.041, 6.746], [1.998, 8.524, 6.693], [1.998, 9.939, 4.813], [3.992, 0.076, 1.035], [3.976, 1.467, 2.923], [5.994, 2.747, 2.962], [5.994, 4.22, 0.987], [3.924, 0.006, 4.768], [3.975, 1.459, 6.745], [5.994, 2.848, 6.693], [5.994, 4.218, 4.803], [3.922, 5.576, 0.975], [3.974, 7.044, 2.92], [5.994, 8.433, 2.902], [5.994, 9.942, 0.983], [3.994, 5.513, 4.824], [3.975, 7.041, 6.746], [5.994, 8.457, 6.763], [5.994, 9.944, 4.817]]}}, "superlattice_before_relaxing": {"cell_A": [[7.992, 0.0, 0.0], [0.0, 11.302, 0.0], [0.0, 0.0, 31.817]], "symbols": ["In", "P", "In", "P", "Ga", "P", "In", "P", "In", "P", "Ga", "P", "Ga", "Sb", "In", "P", "In", "P", "Ga", "P", "Ga", "P", "In", "P", "In", "P", "Ga", "P", "In", "P", "Ga", "P", "In", "P", "In", "P", "Ga", "P", "In", "P", "In", "P", "Ga", "P", "Ga", "Sb", "In", "P", "In", "P", "Ga", "P", "Ga", "P", "In", "P", "In", "P", "Ga", "P", "In", "P", "Ga", "P", "Zn", "S", "Zn", "S", "Zn", "Se", "Zn", "S", "Zn", "Se", "Zn", "Se", "Zn", "Se", "Zn", "S", "Zn", "S", "Zn", "Se", "Zn", "Se", "Zn", "S", "Zn", "Se", "Zn", "Se", "Zn", "Se", "Zn", "Se", "Zn", "S", "Zn", "S", "Zn", "Se", "Zn", "S", "Zn", "Se", "Zn", "Se", "Zn", "Se", "Zn", "S", "Zn", "S", "Zn", "Se", "Zn", "Se", "Zn", "S", "Zn", "Se", "Zn", "Se", "Zn", "Se", "Zn", "Se"], "positions_A": [[7.947, 11.272, 1.052], [7.882, 1.373, 3.166], [2.004, 2.766, 3.114], [2.037, 4.175, 1.031], [7.949, 11.261, 5.069], [7.989, 1.256, 7.045], [1.976, 2.807, 7.081], [1.924, 4.337, 5.07], [7.968, 5.589, 1.205], [7.992, 7.177, 3.174], [1.989, 8.529, 3.12], [2.001, 9.841, 1.162], [7.961, 5.618, 4.941], [7.904, 7.033, 7.073], [2.096, 8.641, 7.115], [2.008, 10.018, 4.978], [4.033, 0.008, 1.076], [4.108, 1.396, 3.189], [5.992, 2.773, 3.122], [5.969, 4.066, 1.15], [4.028, 11.286, 5.059], [3.995, 1.29, 7.038], [6.013, 2.81, 7.093], [6.067, 4.228, 4.968], [4.039, 5.712, 1.068], [3.991, 7.252, 3.082], [5.996, 8.512, 3.112], [5.979, 9.725, 1.042], [4.03, 5.727, 5.077], [4.098, 7.145, 7.154], [5.901, 8.608, 7.115], [5.969, 9.904, 5.091], [7.947, 11.272, 9.229], [7.882, 1.373, 11.344], [2.004, 2.766, 11.291], [2.037, 4.175, 9.208], [7.949, 11.261, 13.246], [7.989, 1.256, 15.222], [1.976, 2.807, 15.259], [1.924, 4.337, 13.247], [7.968, 5.589, 9.382], [7.992, 7.177, 11.351], [1.989, 8.529, 11.298], [2.001, 9.841, 9.339], [7.961, 5.618, 13.118], [7.904, 7.033, 15.25], [2.096, 8.641, 15.292], [2.008, 10.018, 13.155], [4.033, 0.008, 9.253], [4.108, 1.396, 11.366], [5.992, 2.773, 11.299], [5.969, 4.066, 9.327], [4.028, 11.286, 13.236], [3.995, 1.29, 15.215], [6.013, 2.81, 15.271], [6.067, 4.228, 13.146], [4.039, 5.712, 9.245], [3.991, 7.252, 11.259], [5.996, 8.512, 11.29], [5.979, 9.725, 9.219], [4.03, 5.727, 13.254], [4.098, 7.145, 15.331], [5.901, 8.608, 15.292], [5.969, 9.904, 13.269], [0.004, 0.076, 17.39], [0.02, 1.467, 19.277], [1.998, 2.81, 19.261], [1.998, 4.21, 17.346], [0.072, 0.006, 21.122], [0.021, 1.459, 23.1], [1.998, 2.915, 23.116], [1.998, 4.218, 21.163], [0.074, 5.576, 17.33], [0.021, 7.044, 19.274], [1.998, 8.502, 19.32], [1.998, 9.937, 17.334], [0.002, 5.513, 21.178], [0.021, 7.041, 23.1], [1.998, 8.524, 23.047], [1.998, 9.939, 21.167], [3.992, 0.076, 17.39], [3.976, 1.467, 19.277], [5.994, 2.747, 19.316], [5.994, 4.22, 17.341], [3.924, 0.006, 21.122], [3.975, 1.459, 23.1], [5.994, 2.848, 23.047], [5.994, 4.218, 21.158], [3.922, 5.576, 17.33], [3.974, 7.044, 19.274], [5.994, 8.433, 19.256], [5.994, 9.942, 17.337], [3.994, 5.513, 21.178], [3.975, 7.041, 23.1], [5.994, 8.457, 23.118], [5.994, 9.944, 21.171], [0.004, 0.076, 25.121], [0.02, 1.467, 27.009], [1.998, 2.81, 26.993], [1.998, 4.21, 25.077], [0.072, 0.006, 28.853], [0.021, 1.459, 30.831], [1.998, 2.915, 30.847], [1.998, 4.218, 28.895], [0.074, 5.576, 25.061], [0.021, 7.044, 27.006], [1.998, 8.502, 27.051], [1.998, 9.937, 25.066], [0.002, 5.513, 28.91], [0.021, 7.041, 30.831], [1.998, 8.524, 30.779], [1.998, 9.939, 28.899], [3.992, 0.076, 25.121], [3.976, 1.467, 27.009], [5.994, 2.747, 27.048], [5.994, 4.22, 25.073], [3.924, 0.006, 28.853], [3.975, 1.459, 30.831], [5.994, 2.848, 30.779], [5.994, 4.218, 28.889], [3.922, 5.576, 25.061], [3.974, 7.044, 27.006], [5.994, 8.433, 26.988], [5.994, 9.942, 25.069], [3.994, 5.513, 28.91], [3.975, 7.041, 30.831], [5.994, 8.457, 30.849], [5.994, 9.944, 28.903]]}, "superlattice_after_relaxing": {"cell_A": [[7.992, 0.0, 0.0], [0.0, 11.302, 0.0], [0.0, 0.0, 31.817]], "symbols": ["In", "P", "In", "P", "Ga", "P", "In", "P", "In", "P", "Ga", "P", "Ga", "Sb", "In", "P", "In", "P", "Ga", "P", "Ga", "P", "In", "P", "In", "P", "Ga", "P", "In", "P", "Ga", "P", "In", "P", "In", "P", "Ga", "P", "In", "P", "In", "P", "Ga", "P", "Ga", "Sb", "In", "P", "In", "P", "Ga", "P", "Ga", "P", "In", "P", "In", "P", "Ga", "P", "In", "P", "Ga", "P", "Zn", "S", "Zn", "S", "Zn", "Se", "Zn", "S", "Zn", "Se", "Zn", "Se", "Zn", "Se", "Zn", "S", "Zn", "S", "Zn", "Se", "Zn", "Se", "Zn", "S", "Zn", "Se", "Zn", "Se", "Zn", "Se", "Zn", "Se", "Zn", "S", "Zn", "S", "Zn", "Se", "Zn", "S", "Zn", "Se", "Zn", "Se", "Zn", "Se", "Zn", "S", "Zn", "S", "Zn", "Se", "Zn", "Se", "Zn", "S", "Zn", "Se", "Zn", "Se", "Zn", "Se", "Zn", "Se"], "positions_A": [[7.975, 11.24, 1.155], [7.881, 1.414, 3.197], [1.987, 2.823, 3.072], [1.996, 4.191, 0.965], [7.943, 11.302, 5.096], [7.981, 1.303, 7.061], [1.965, 2.855, 7.082], [1.921, 4.367, 5.059], [7.978, 5.66, 1.16], [7.984, 7.212, 3.157], [1.978, 8.569, 3.098], [1.986, 9.75, 1.059], [7.955, 5.639, 4.915], [7.885, 7.067, 7.047], [2.081, 8.673, 7.091], [2.002, 10.062, 4.961], [4.015, -0.09, 1.17], [4.096, 1.443, 3.175], [5.996, 2.825, 3.074], [5.997, 4.111, 1.097], [4.014, 11.346, 5.065], [3.983, 1.341, 7.042], [6.005, 2.854, 7.076], [6.055, 4.256, 4.947], [4.009, 5.65, 1.175], [3.987, 7.295, 3.097], [5.997, 8.561, 3.162], [6.009, 9.707, 1.099], [4.023, 5.765, 5.088], [4.088, 7.184, 7.161], [5.887, 8.652, 7.127], [5.955, 9.955, 5.122], [7.942, 11.324, 9.244], [7.869, 1.421, 11.358], [1.992, 2.817, 11.307], [2.023, 4.216, 9.216], [7.942, 11.311, 13.268], [7.985, 1.261, 15.273], [1.963, 2.806, 15.214], [1.91, 4.402, 13.264], [7.96, 5.64, 9.375], [7.983, 7.227, 11.343], [1.981, 8.576, 11.262], [1.992, 9.885, 9.31], [7.953, 5.71, 13.148], [7.893, 6.992, 15.369], [2.06, 8.619, 15.189], [1.996, 10.066, 13.119], [4.019, 0.057, 9.252], [4.098, 1.442, 11.369], [5.981, 2.827, 11.272], [5.962, 4.114, 9.302], [4.013, 11.336, 13.251], [3.98, 1.31, 15.245], [6.008, 2.779, 15.124], [6.061, 4.303, 13.102], [4.025, 5.749, 9.251], [3.981, 7.295, 11.258], [5.986, 8.56, 11.265], [5.971, 9.78, 9.215], [4.018, 5.796, 13.279], [4.063, 7.144, 15.401], [5.888, 8.573, 15.202], [5.959, 9.939, 13.244], [-0.029, 0.107, 17.294], [0.012, 1.442, 19.251], [2.018, 2.761, 19.287], [2.051, 4.185, 17.386], [0.072, -0.019, 21.1], [0.027, 1.419, 23.091], [2.01, 2.866, 23.112], [2.001, 4.182, 21.171], [0.075, 5.468, 17.413], [0.019, 7.006, 19.309], [2.001, 8.46, 19.343], [2.001, 10.012, 17.438], [0.003, 5.476, 21.211], [0.031, 7.004, 23.123], [2.007, 8.485, 23.07], [1.993, 9.902, 21.187], [3.998, 0.155, 17.277], [3.978, 1.418, 19.274], [5.974, 2.69, 19.352], [5.956, 4.172, 17.385], [3.925, -0.047, 21.113], [3.986, 1.411, 23.093], [6.0, 2.808, 23.068], [5.996, 4.18, 21.174], [3.945, 5.673, 17.221], [3.97, 7.005, 19.272], [5.983, 8.389, 19.213], [5.959, 9.935, 17.289], [3.998, 5.475, 21.177], [3.987, 7.007, 23.096], [6.008, 8.421, 23.101], [6.001, 9.901, 21.136], [0.017, 0.031, 25.11], [0.041, 1.422, 27.001], [2.023, 2.758, 26.968], [2.013, 4.17, 25.066], [0.085, -0.045, 28.837], [0.016, 1.443, 30.797], [2.012, 2.906, 30.852], [2.023, 4.159, 28.863], [0.086, 5.532, 25.075], [0.041, 7.001, 27.018], [2.02, 8.461, 27.079], [2.014, 9.897, 25.088], [0.022, 5.433, 28.892], [0.02, 7.052, 30.747], [2.014, 8.536, 30.883], [2.013, 9.899, 28.93], [4.012, 0.028, 25.116], [3.998, 1.42, 27.005], [6.016, 2.699, 27.071], [6.006, 4.176, 25.095], [3.941, -0.045, 28.842], [3.995, 1.428, 30.81], [5.996, 2.891, 30.924], [6.012, 4.151, 28.931], [3.937, 5.539, 25.055], [3.997, 7.002, 27.006], [6.016, 8.397, 27.011], [6.01, 9.893, 25.07], [4.021, 5.445, 28.89], [4.004, 7.049, 30.756], [6.008, 8.476, 30.942], [6.009, 9.907, 28.93]]}, "run_times": ["r²SCAN+rVV10 relaxation of a strained layer in VASP, 2 runs (32 atoms): 1,696 to 2,532 s each on 16 vCPUs (AMD EPYC).", "r²SCAN and HSE06 levels of a strained layer in VASP, 2 runs (32 atoms): 1,716 to 3,121 s each on 16 vCPUs (AMD EPYC).", "r²SCAN levels of a strained layer, without and with spin–orbit coupling, in VASP, 2 runs (32 atoms): 669 to 709 s each on 16 vCPUs (AMD EPYC).", "r²SCAN relaxation of the superlattice in VASP (128 atoms): 4,990 s on 60 vCPUs (AMD EPYC)."]}